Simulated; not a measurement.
{"formula": "TaNbB3", "space_group": "Cmcm", "property": "relaxed structure and formation energy", "method": {"name": "r²SCAN", "program": "dft", "known_error": "On alloys and other crystals with few anions or none in our tests, it missed measured formation enthalpies by 0.05 eV per atom and volumes by 1.5% on average. Its competing phases and elements may have used one too. Put on one zero, their energies agreed within 0.13 meV per atom in nine of ten, but about one magnetic run in fifty ended in another state."}, "notes": ["A learned potential took the relaxation's first steps, and DFT finished it. No distortion of lower symmetry was looked for, except any that an order of spins or orbitals brings, so the crystal may be unstable against one.", "The values with spin–orbit coupling rest on a further run, with no atom moved. All the others leave it out.", "The hull is built from a list of measured and predicted phases of these elements, in the same method. Most of those were relaxed by a learned potential and then loosely by DFT, which in a few left the potential's cell as it was.", "In our tests the cohesive energies of 22 transition metals missed by 0.4 eV per atom on average, and a compound carries its elements' errors in proportion.", "The states at the Fermi level are averaged over about 0.1 eV.", "A label such as B1 counts that element's sites, in the structure's order.", "The formation energy is relative to bcc Ta, bcc Nb and α-rhombohedral B.", "Our list of phases has no other structure of this formula, so none was compared."], "values": {"formation_energy_eV_per_atom": -0.821, "energy_above_hull_meV_per_atom": 0, "cohesive_energy_eV_per_atom": 7.41, "band_gap_eV": 0.0, "states_at_fermi_level_per_eV_per_atom": 0.26, "unenhanced_sommerfeld_coefficient_mJ_per_K2_per_mol_of_atoms": 0.62, "density_g_per_cm3": 10.16, "volume_Å3_per_atom": 10.01, "magnetic_order": "none", "formation_energy_with_spin_orbit_eV_per_atom": -0.821, "band_gap_with_spin_orbit_eV": 0.0, "states_at_fermi_level_with_spin_orbit_per_eV_per_atom": 0.26, "dimensions_of_bonding": 3, "is_polar": false, "nearest_neighbours_Å": {"B–B": 1.8, "Ta–B": 2.36, "Nb–B": 2.44}, "neighbours": {"Ta": "7 B (2 at 2.36, 4 at 2.38 and 1 at 2.54 Å), 8 Ta (4 at 2.92, 2 at 3.12 and 2 at 3.30 Å) and 2 Nb at 3.03 Å", "Nb": "12 B (6 at 2.44, 4 at 2.45 and 2 at 2.51 Å), 2 Ta at 3.03 Å and 6 Nb (2 at 3.11, 2 at 3.12 and 2 at 3.30 Å)", "B1": "2 B at 1.84 Å (116° apart), 5 Ta (4 at 2.38 and 1 at 2.54 Å) and 2 Nb at 2.51 Å", "B2": "3 B at 1.80 Å and 6 Nb at 2.44 Å", "B3": "3 B (1 at 1.80 and 2 at 1.84 Å), 2 Ta at 2.36 Å and 4 Nb at 2.45 Å"}, "lowest_mixture_of_other_formulas": [{"formula": "Ta2NbB4", "space_group": "Immm", "share_of_atoms": 0.7, "formation_energy_eV_per_atom": -0.844, "structure_is_from": "OQMD"}, {"formula": "Nb5B12", "space_group": "R-3m", "share_of_atoms": 0.189, "formation_energy_eV_per_atom": -0.719, "structure_is_from": "our own calculations"}, {"formula": "Nb2B3", "space_group": "Cmcm", "share_of_atoms": 0.111, "formation_energy_eV_per_atom": -0.819, "structure_is_from": "the Materials Project"}], "energy_above_that_mixture_meV_per_atom": -4}, "structure": {"cell": {"a": 3.303, "b": 19.421, "c": 3.122}, "sites": [["Ta", "4c", 0, 0.2028, 0.25], ["Nb", "4c", 0, 0.9309, 0.25], ["B", "4c", 0, 0.3335, 0.25], ["B", "4c", 0, 0.5231, 0.25], ["B", "4c", 0, 0.6159, 0.25]], "relaxed_in": "r²SCAN", "before_relaxation": {"source": "a calculated one, made by putting other elements into a structure from the Materials Project or the Crystallography Open Database and relaxing it with the learned potential PET-OMat", "space_group": "Cmcm", "cell": {"a": 3.317, "b": 19.508, "c": 3.132}, "sites": [["Ta", "4c", 0, 0.2031, 0.25], ["Nb", "4c", 0, 0.931, 0.25], ["B", "4c", 0, 0.334, 0.25], ["B", "4c", 0, 0.5234, 0.25], ["B", "4c", 0, 0.6161, 0.25]]}}, "notes_on_the_results": {"notes": ["The relaxed crystal is itself among the listed phases, one from OQMD.", "No lower state came from starting with parallel or opposed spins."]}, "run_times": {"relaxation_and_ground_state": ["The learned potential PET-MAD, first guess at the structure, which DFT may not use (10 atoms): 14 s on 4 vCPUs (AMD EPYC).", "r²SCAN single point, 9 runs (10 atoms): from 8 s (336 k-points, light settings) to 34 s (324 k-points, spin-polarised, light settings) on 4 vCPUs (AMD EPYC), summing to 2.6 min.", "r²SCAN single point, 4 runs (20 atoms, spin-polarised, light settings): from 12 s (168 k-points) to 23 s (240 k-points) on 16 vCPUs (AMD EPYC), summing to 72 s.", "r²SCAN relaxation (10 atoms, 384 k-points, 5 steps): 9 s on 16 vCPUs (AMD EPYC).", "r²SCAN single point with band energies (10 atoms, 440 k-points, bands at 387 k-points): 16 s on 16 vCPUs (AMD EPYC).", "r²SCAN single point with density of states (10 atoms, 243 k-points, 1,944-point k-mesh for the density of states): 7 s on 16 vCPUs (AMD EPYC).", "r²SCAN+SOC single point with density of states (10 atoms, 243 k-points, 1,944-point k-mesh for the density of states): 20 s on 16 vCPUs (AMD EPYC).", "Together these used 45 vCPU-minutes."]}}